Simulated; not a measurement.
{"formula": "In4AsP3", "space_group": "P-43m", "property": "Seebeck coefficient against doping and temperature", "of": {"carriers": "electrons"}, "method": {"name": "Boltzmann equation at a constant relaxation time, on r²SCAN's bands with spin–orbit coupling and without rVV10", "program": "The DFT code and BoltzTraP2 26.3.1", "known_error": "In our tests on 18 doped crystals with gaps under 1 eV in r²SCAN, it missed 76 measured coefficients by 24 μV/K in the median, and nine in ten by under 100."}, "notes": ["BoltzTraP2 interpolated the bands from 118 k-points that symmetry leaves distinct, and misses further points near the edges by about 1 meV.", "Each mass is that of one parabolic band with as many electrons and the same conductivity or Seebeck coefficient. Those are of the electrons alone, and count the undoped crystal's own among them.", "While one sign of carrier conducts, the coefficient depends on how the relaxation time changes with energy, and not on its length. The second set of values has scattering in proportion to the density of states, which in doped crystals missed measurements by more, nearly always falling short, and sometimes had the wrong sign.", "The highest power factor is sought among the dopings of 10¹⁷ to 10²¹ per cm³ that give the coefficient the carriers' own sign, and leave the Fermi level within 0.5 eV of the gap.", "Doping only moves the Fermi level in the static crystal's bands, which is crude at 10²¹ per cm³. Phonon drag and polarons are left out, and whether the crystal can be so doped or so heated isn't calculated."], "caution": "Some of these results are doubtful; see the notes after them.", "values": {"net_doping_per_cm3": [1e+18, 1e+19, 1e+20, 1e+21], "seebeck_coefficient_microvolt_per_K": {"300 K": [-157, -49, null, null], "600 K": [-244, -96, null, null], "900 K": [-300, -138, null, null]}, "seebeck_coefficient_with_scattering_by_density_of_states_microvolt_per_K": {"300 K": [-106, -15, null, null], "600 K": [-180, -40, null, null], "900 K": [-230, -68, null, null]}, "conductivity_over_relaxation_time_1e18_per_ohm_m_s": {"300 K": [0.38, 2.8, null, null], "600 K": [0.34, 2.7, null, null], "900 K": [0.3, 2.5, null, null]}, "undoped_seebeck_coefficient_microvolt_per_K": {"600 K": -476, "900 K": -293}, "undoped_seebeck_coefficient_with_scattering_by_density_of_states_microvolt_per_K": {"600 K": -630, "900 K": -405}, "undoped_conductivity_over_relaxation_time_1e18_per_ohm_m_s": {"600 K": 0.0018, "900 K": 0.043}, "undoped_carriers_of_each_sign_per_cm3": {"600 K": 4600000000000000.0, "900 K": 1.2e+17}, "fermi_level_above_the_conduction_band_bottom_eV": {"300 K": [0.04, 0.21, null, null], "600 K": [0.0, 0.2, null, null], "900 K": [-0.07, 0.17, null, null]}, "conductivity_mass_in_electron_masses": {"300 K": [0.074, 0.099, null, null], "600 K": [0.084, 0.1, null, null], "900 K": [0.096, 0.11, null, null]}, "seebeck_mass_in_electron_masses": {"300 K": [0.065, 0.077, null, null], "600 K": [0.07, 0.08, null, null], "900 K": [0.076, 0.084, null, null]}, "highest_power_factor_over_relaxation_time_1e10_W_per_m_K2_s": {"300 K": 0.95, "600 K": 2.6, "900 K": 4.8}, "doping_at_that_power_factor_per_cm3": {"300 K": 1e+18, "600 K": 5e+18, "900 K": 1e+19}, "seebeck_coefficient_at_that_power_factor_microvolt_per_K": {"300 K": -137, "600 K": -134, "900 K": -130}, "gap_of_these_bands_eV": 0.79}, "structure": {"cell": {"a": 5.934}, "sites": [["In", "4e", 0.2539, 0.2539, 0.2539], ["As", "1a", 0, 0, 0], ["P", "3c", 0, 0.5, 0.5]], "relaxed_in": "r²SCAN+rVV10", "starting_structure": "an ordered model of a disordered alloy, made by putting other elements into a structure from the Materials Project or the Crystallography Open Database and relaxing it with the learned potential PET-OMat"}, "ground_state": {"method": "r²SCAN+rVV10", "program": "dft", "energy_above_hull_meV_per_atom": 4, "magnetic_order": "none"}, "notes_on_the_results": {"notes": ["The bands have a gap of 0.79 eV, against a gap of 0.84 eV without spin–orbit coupling.", "Within 0.3 eV of their bottom, the conduction bands have minima at Γ (one valley).", "The undoped values hang on the gap, and the coefficient above all on the assumption that electrons and holes have the same relaxation time. At 600 K they hold only for a perfect crystal, since a real one's defects can outnumber so few carriers. At 300 K the gap is too wide for the sums to give them.", "A null Seebeck coefficient at one doping is where the Fermi level would lie over 0.5 eV beyond the gap, which wasn't calculated.", "The remaining notes are on the crystal's structure and ground state.", "At its size, the gap in r²SCAN+rVV10 is typically 20 to 40% too narrow, by our tests, and can be under half the real one."]}, "run_times": {"this_property": ["r²SCAN single point, 2 runs (8 atoms): 5 s (54 k-points) and 9 s (256 k-points) on 4 vCPUs (AMD EPYC).", "r²SCAN single point with band energies, 2 runs (8 atoms, 108 k-points): 7 s (bands at 3 k-points) and 14 s (bands at 51 k-points) on 4 vCPUs (AMD EPYC).", "r²SCAN+SOC single point with band energies, 3 runs (8 atoms, 5×5×5 k-mesh): from 11 s (bands at 19 k-points) to 19 s (bands at 60 k-points) on 16 vCPUs (AMD EPYC), summing to 45 s.", "r²SCAN+SOC single point with band energies (8 atoms, 5×5×5 k-mesh, bands at 8 k-points): 16 s on 4 vCPUs (AMD EPYC).", "BoltzTraP2, band interpolation and Boltzmann transport (8 atoms, 20 bands, 118 irreducible k-points): 14 s on 4 vCPUs (AMD EPYC).", "BoltzTraP2, band interpolation and search for valleys (8 atoms, 20 bands, 118 irreducible k-points): 8 s on 4 vCPUs (AMD EPYC).", "Together these used 17 vCPU-minutes."]}}